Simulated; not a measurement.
{"formula": "YNiAl4", "space_group": "Cmcm", "property": "Bader charges", "method": {"name": "r²SCAN, with Bader's analysis of the density", "program": "our DFT code", "known_error": "In our tests on over 100 crystals, our DFT code's and VASP's mean charges of an element differed by 0.01 e in the median, and by about 0.3 e at most, in perchlorates, where our DFT code's match a calculation with all the electrons."}, "notes": ["Sites are numbered by element in the order of the structure's list, and are given only where an element's atoms differ by 0.05 e or more.", "A Bader charge is not an oxidation state: in a salt it's usually smaller, and in an alloy it also counts how the atoms share the space.", "Our own script averages the atoms' charges, and gives any maximum of the density on a bond between two like atoms of a non-metal or metalloid to those atoms.", "Electrons between the atoms, as in an electride, count as an atom's unless the density has a maximum there."], "structure": {"cell": {"a": 4.041, "b": 15.358, "c": 6.591}, "sites": [["Y", "4c", 0, 0.3827, 0.25], ["Ni", "4c", 0, 0.7267, 0.25], ["Al", "4a", 0, 0, 0], ["Al", "4c", 0, 0.5775, 0.25], ["Al", "8f", 0, 0.1896, 0.0534]], "relaxed_in": "r²SCAN", "starting_structure": "a calculated one from the Materials Project"}, "values": {"mean_charges_e": {"Y": 1.51, "Ni": -3.73, "Al": 0.55}, "charges_of_unlike_sites_e": {"Al1": -0.46, "Al2": 0.34, "Al3": 1.17}, "mean_basin_volumes_Å3": {"Y": 15.8, "Ni": 28.0, "Al": 14.6}}, "ground_state": {"method": "r²SCAN", "program": "our DFT code", "energy_above_hull_meV_per_atom": 0, "magnetic_order": "none"}, "run_times": {"this_property": ["Our DFT code, r²SCAN single point with Bader charges (12 atoms, 480 k-points): 6 s on 16 vCPUs (AMD EPYC)."]}}